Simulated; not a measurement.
{"formula": "Li20Si3P3S23Cl", "space_group": "Pm", "property": "orbital make-up of the electronic states", "method": {"name": "r²SCAN, with Löwdin's projections of the states", "program": "our DFT code", "known_error": "In our tests on 61 crystals, our DFT code and VASP agreed within 0.05 eV on a centre and 1 point on a share nine times in ten, but another choice of orbitals often changes a share by 10 to 60% of itself, and typically moves a centre by 0.1 eV, or by 0.3 for an early metal's d and 0.7 for a metal's p."}, "notes": ["Our DFT code projects the states on free atoms' orbitals, made orthogonal by Löwdin's method, and our own script averages over energy, so counts and shares are approximate.", "A shell's centre is the mean energy of the middle 80% of its filled states, over all its element's atoms, and its marks are the means around their 10% and 90% points. Its count includes its share of the bonds, so a formally empty shell has one too.", "Energies are from the valence-band top, and states are counted down to −17 eV. A shell may have gaps between its marks, so its centre is a mean and needn't be a level. Weight in a distant band can pull a mark far out, and the centre too.", "The shares of the highest filled and the lowest empty state are means over any states that are degenerate with them. Those within 0.3 eV can differ, since a flatter band nearby can outweigh that state.", "The remaining notes are on the crystal's structure and ground state.", "The gap in r²SCAN is typically 20 to 30% too narrow, by our tests."], "caution": "Some of these results are doubtful; see the notes after them.", "structure": {"cell": {"a": 8.766, "b": 8.8, "c": 12.642, "beta": 90.47}, "sites": [["Li", "1a", 0, 0, 0], ["Li", "1a", 0.0287, 0, 0.4769], ["Li", "1b", 0.5194, 0.5, 0.8565], ["Li", "1b", 0.4991, 0.5, 0.3544], ["Li", "2c", 0.2472, 0.2611, 0.417], ["Li", "2c", 0.2731, 0.1802, 0.166], ["Li", "2c", 0.2648, 0.2466, 0.9198], ["Li", "2c", 0.3515, 0.2224, 0.6736], ["Li", "2c", 0.7437, 0.1876, 0.188], ["Li", "2c", 0.7619, 0.2403, 0.7214], ["Li", "2c", 0.7647, 0.2404, 0.9532], ["Li", "2c", 0.7745, 0.2612, 0.4305], ["Si", "1a", 0.0097, 0, 0.237], ["Si", "1a", 0.0248, 0, 0.7517], ["Si", "1a", 0.5148, 0, 0.9262], ["P", "1b", 0.0103, 0.5, 0.4258], ["P", "1b", 0.5073, 0.5, 0.1029], ["P", "1b", 0.5132, 0.5, 0.602], ["S", "1a", 0.202, 0, 0.6433], ["S", "1a", 0.2209, 0, 0.3276], ["S", "1a", 0.3059, 0, 0.0098], ["S", "1a", 0.7013, 0, 0.0329], ["S", "1a", 0.8091, 0, 0.3372], ["S", "1b", 0.1952, 0.5, 0.3285], ["S", "1b", 0.3169, 0.5, 0.0072], ["S", "1b", 0.3255, 0.5, 0.6949], ["S", "1b", 0.7055, 0.5, 0.0175], ["S", "1b", 0.7117, 0.5, 0.6868], ["S", "1b", 0.8146, 0.5, 0.3363], ["S", "2c", 0.0175, 0.3084, 0.519], ["S", "2c", 0.5036, 0.3137, 0.2006], ["S", "2c", 0.5085, 0.3028, 0.5118], ["S", "2c", 0.5261, 0.1989, 0.8311], ["S", "2c", 0.997, 0.2024, 0.8363], ["S", "2c", 1.0058, 0.1997, 0.1448], ["Cl", "1a", 0.8185, 0, 0.6423]], "relaxed_in": "r²SCAN", "starting_structure": "a calculated one from the Materials Project"}, "values": {"filled_shells": {"Si 3p": {"electrons_per_atom": 2.2, "centre_eV": null, "lower_mark_eV": null, "upper_mark_eV": -3.1}, "P 3p": {"electrons_per_atom": 2.8, "centre_eV": null, "lower_mark_eV": null, "upper_mark_eV": -4.3}, "S 3p": {"electrons_per_atom": 4.9, "centre_eV": -2.14, "lower_mark_eV": -5.0, "upper_mark_eV": -0.6}, "Cl 3p": {"electrons_per_atom": 5.5, "centre_eV": -4.41, "lower_mark_eV": -6.2, "upper_mark_eV": -2.6}}, "shares_within_0.3_eV_of_the_valence_band_top_percent": {"S 3p": 97, "the rest": 3}, "shares_within_0.3_eV_of_the_conduction_band_bottom_percent": {"S 3p": 45, "Si 3p": 1, "P 3p": 1, "the rest": 52}, "shares_of_the_highest_filled_state_percent": {"S 3p": 97, "the rest": 2}, "shares_of_the_lowest_empty_state_percent": {"S 3p": 43, "Si 3p": 2, "P 3p": 1, "the rest": 54}}, "ground_state": {"method": "r²SCAN", "program": "our DFT code", "energy_above_hull_meV_per_atom": 50, "magnetic_order": "none"}, "notes_on_the_results": {"notes": ["Part of Si 3p lies far down, among the s bands, which pull its lower mark down to −12.3 eV, and can pull its centre too, which comes out at −6.76 eV, so neither is given as a value.", "Part of P 3p lies far down, among the s bands, which pull its lower mark down to −12.8 eV, and can pull its centre too, which comes out at −7.57 eV, so neither is given as a value.", "The rest of the states lies in shells that aren't named, such as most elements' outer s, or in no orbital, as between the atoms. At the conduction-band bottom it is so large that the named shells are a poor description. Most metals' empty p shells aren't projected on, so their neighbours' counts and shares take in part of that weight.", "The remaining notes are on the crystal's structure and ground state.", "The crystal's relaxation moved far from the starting structure.", "Learned potentials relaxed some other structures of this formula and put them higher, and DFT didn't calculate them, so one may still be lower."]}, "run_times": {"this_property": ["Our DFT code, r²SCAN single point with density of states (50 atoms, 3×3×3 k-mesh, 245-point k-mesh for the density of states): 14 min on 16 vCPUs (Intel Xeon)."]}}